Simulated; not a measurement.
{"formula": "SrCa2Pd2", "space_group": "P4/mbm", "property": "orbital make-up of the electronic states", "method": {"name": "r²SCAN, with Löwdin's projections of the states", "program": "our DFT code", "known_error": "In our tests on 61 crystals, our DFT code and VASP agreed within 0.05 eV on a centre and 1 point on a share nine times in ten, but another choice of orbitals often changes a share by 10 to 60% of itself, and typically moves a centre by 0.1 eV, or by 0.3 for an early metal's d and 0.7 for a metal's p."}, "notes": ["Our DFT code projects the states on free atoms' orbitals, made orthogonal by Löwdin's method, and our own script averages over energy, so counts and shares are approximate.", "A shell's centre is the mean energy of the middle 80% of its filled states, over all its element's atoms, and its marks are the means around their 10% and 90% points. Its count includes its share of the bonds, so a formally empty shell has one too.", "Energies are from the Fermi level, and states are counted down to −12 eV. A shell may have gaps between its marks, so its centre is a mean and needn't be a level. Weight in a distant band can pull a mark far out, and the centre too.", "Densities of states are of both spins, and are converged to about 5%, except beside narrow peaks and in dips. Those at the Fermi level are averaged over about 0.1 eV, so beside a steep edge they take in its tail.", "The rest of the states lies in shells that aren't named, such as most elements' outer s, or in no orbital, as between the atoms. Most metals' empty p shells aren't projected on, so their neighbours' counts and shares take in part of that weight.", "The empty d shells of Sr and Ca are projected on for the shares, and not for the counts.", "The d shells of Sr and Ca are wide enough to take in part of the neighbours' states, so their weight at the Fermi level can be too high."], "structure": {"cell": {"a": 7.981, "c": 4.199}, "sites": [["Sr", "2a", 0, 0, 0], ["Ca", "4h", 0.1559, 0.6559, 0.5], ["Pd", "4g", 0.3749, 0.8749, 0]], "relaxed_in": "r²SCAN", "starting_structure": "a calculated one from the Open Quantum Materials Database"}, "values": {"filled_shells": {"Pd 4d": {"electrons_per_atom": 9.7, "centre_eV": -2.65, "lower_mark_eV": -3.2, "upper_mark_eV": -1.9}}, "states_at_the_fermi_level_per_eV_per_atom": 0.29, "mean_states_per_eV_per_atom_in_ranges_from_the_fermi_level": {"−1.5 to 0 eV": 0.45, "−0.3 to 0 eV": 0.4, "0 to 0.3 eV": 0.32, "0 to 1.5 eV": 0.63}, "shares_at_the_fermi_level_percent": {"Sr 4d": 29, "Ca 3d": 29, "Pd 4d": 8, "the rest": 33}, "states_at_the_fermi_level_per_eV_per_atom_of_its_element": {"Sr 4d": 0.42, "Ca 3d": 0.21, "Pd 4d": 0.06}}, "ground_state": {"method": "r²SCAN", "program": "our DFT code", "energy_above_hull_meV_per_atom": 63, "magnetic_order": "none"}, "notes_on_the_results": {"notes": ["Within 1.5 eV of the Fermi level the density of states, per eV and atom and averaged over about 0.1 eV, is highest (0.98) at +1.45 eV. Within 1.5 eV of the Fermi level it is lowest (0.26) at +0.10 eV."]}, "run_times": {"this_property": ["Our DFT code, r²SCAN single point with density of states, 2 runs (10 atoms, 225 k-points, 1,296-point k-mesh for the density of states): 23 to 27 s each on 16 vCPUs (AMD EPYC).", "Of these, the runs added for the analysis of the shells (methods run: r²SCAN) used 7.2 vCPU-minutes.", "Of these, the runs added for the analysis of the Fermi level (methods run: r²SCAN) used 6.1 vCPU-minutes.", "A calculation may also rest on runs that weren't added for it."]}}